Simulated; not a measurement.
{"formula": "BaLa4S5", "space_group": "C2/m", "property": "plasma frequency and Fermi velocity", "method": {"name": "r²SCAN+rVV10", "program": "The DFT code and BoltzTraP2 26.3.1", "known_error": "In our tests on 28 metals, its plasma frequencies missed the measured ones by 13% in the median and were mostly too high, most of all in the magnets Fe and FeSn, at 1.7 and 2.6 times the measured."}, "notes": ["BoltzTraP2 interpolated the bands from 1667 irreducible k-points. The sums over the Fermi surface are at 300 K, without spin–orbit coupling. The plasma frequency is Drude's, unscreened. All electrons are taken to have one mean free path λ, which isn't calculated. Correlations that make electrons heavier are left out."], "values": {"plasma_frequency_eV": 4.17, "rms_fermi_velocity_1e5_m_per_s": 6.09, "resistivity_times_mean_free_path_1e-16_ohm_m2": 17.7, "lowest_plasma_frequency_eV": 3.63, "highest_plasma_frequency_eV": 4.56, "resistivity_times_mean_free_path_along_best_axis_1e-16_ohm_m2": 15.5, "resistivity_times_mean_free_path_along_worst_axis_1e-16_ohm_m2": 22.5}, "structure": {"cell": {"a": 13.989, "b": 4.2, "c": 10.322, "beta": 119.55}, "sites": [["Ba", "2a", 0, 0, 0], ["La", "4i", 0.1999, 0, 0.7911], ["La", "4i", 0.4033, 0, 0.5993], ["S", "2c", 0, 0, 0.5], ["S", "4i", 0.2027, 0, 0.3107], ["S", "4i", 0.39, 0, 0.1041]], "relaxed_in": "r²SCAN+rVV10", "starting_structure": "a calculated one from the Alexandria database"}, "ground_state": {"method": "r²SCAN+rVV10", "program": "dft", "energy_above_hull_meV_per_atom": 27, "magnetic_order": "none"}, "notes_on_the_results": {"notes": ["The plasma frequency is 4.56 eV along b, 4.27 at 5° from a and 3.63 at 5° from the normal to the ab plane, with a root mean square of 4.17. On their own k-mesh, these sums have 0.47 states per eV and atom at the Fermi level.", "The resistivity times λ is 15.5 × 10⁻¹⁶ Ω m² along b, 16.6 at 7° from a and 22.5 at 7° from the normal to the ab plane, with a harmonic mean of 17.7."]}, "run_times": {"this_property": ["r²SCAN+rVV10 single point with band energies, 7 runs (10 atoms, 200 k-points): from 13 s (bands at 85 k-points) to 51 s (bands at 1,667 k-points) on 16 vCPUs (AMD EPYC), summing to 3.0 min.", "BoltzTraP2, band interpolation and Boltzmann transport, 4 runs (10 atoms, 5 bands): from 4 s (85 irreducible k-points) to 16 s (1,667 irreducible k-points) on 4 vCPUs (AMD EPYC), summing to 32 s.", "Together these used 50 vCPU-minutes."]}}